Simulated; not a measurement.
{"formula": "Cu2InAlTe4", "space_group": "I-42m", "property": "point defect", "of": {"defect": "Sn on In's site"}, "method": {"name": "r²SCAN+rVV10 supercell at one k-point, searched from several starting structures in PBEsol, corrected for its size, and set against HSE06's band edges", "program": "VASP 6.6.1, with our DFT code for the band edges and the permittivity, and pydefect 0.10.1 for the correction"}, "notes": ["Charges from +1 to −1 were calculated, in a supercell of 48 atoms whose images lie 11.4 Å apart. There, at one mean-value k-point, away from Γ, VASP relaxed ten defect structures with PBEsol, and then, with r²SCAN+rVV10, the best at each charge that the defect held. A relaxation stops, often at its first step in the second functional, once it is predicted to gain under 4 meV more in the first or 8 meV in the second, and that gain is counted. One that runs out of steps may have up to 50 meV left. The size correction (after Kumagai and Oba) uses a static permittivity of 11.5 to 12.0 by axis.", "Only the nearest neighbours are listed, so longer bonds may be left out.", "The remaining notes are on the crystal's structure and ground state.", "r²SCAN+rVV10 puts Cu's and Ag's filled d levels too high, so such a compound's gap is typically 0.6 to 1.1 eV too narrow, and can close.", "With spin–orbit coupling a gap in r²SCAN+rVV10 is usually too narrow, so it needn't be nearer the real one than the gap without."], "caution": "Some of these results are doubtful; see the notes after them.", "structure": {"cell": {"a": 6.1, "c": 12.197}, "sites": [["Cu", "4d", 0, 0.5, 0.25], ["In", "2a", 0, 0, 0], ["Al", "2b", 0, 0, 0.5], ["Te", "8i", 0.2372, 0.2372, 0.3638]], "relaxed_in": "r²SCAN+rVV10", "starting_structure": "a calculated one from the Alexandria database"}, "values": {"host_band_gap_eV": 1.19, "stable_charges": [1, 0, -1], "transition_levels": [{"charges": "+1/0", "above_valence_band_eV": 0.65, "below_conduction_band_eV": 0.54}, {"charges": "0/-1", "above_valence_band_eV": 1.0, "below_conduction_band_eV": 0.19}], "formation_energy_with_fermi_level_at_valence_band_top_eV": {"+1": 0.03, "0": 0.68, "-1": 1.68}, "formation_energy_with_fermi_level_in_mid_gap_eV": 0.63, "growth_for_these_energies": {"favours_the_defect": "most", "chemical_potentials_from_elements_at_0_K_eV": {"Sn": -0.35, "In": -0.89}, "in_equilibrium_with": ["solid CuInTe₂ from the Materials Project", "solid SnTe from the Materials Project", "solid Cu₅Sn₂Te₇ from the Materials Project"]}, "unpaired_electrons": {"+1": 0, "0": 1, "-1": 0}, "capture_of_a_carrier": {"charge_before": 0, "captures": "hole", "zero_phonon_line_eV": 0.65, "relaxation_energy_eV": 0.15, "mean_phonon_energy_meV": 21, "huang_rhys_factor": 7.4, "classical_barrier_to_nonradiative_capture_eV": 0.4, "emission_peak_if_radiative_eV": 0.5, "emission_width_at_300_K_eV": 0.21}}, "ground_state": {"method": "r²SCAN+rVV10", "program": "our DFT code", "energy_above_hull_meV_per_atom": 3, "magnetic_order": "none"}, "notes_on_the_results": {"notes": ["Aligned by the mean electrostatic potential, HSE06's valence-band top lies 0.45 eV below r²SCAN+rVV10's, and its conduction-band bottom 0.09 eV above r²SCAN+rVV10's, whose gap is 0.65 eV with the supercell's settings. These values leave out spin–orbit coupling, which narrows the ground state's gap by 0.16 eV. Unless it is said below, a deep level stays put while those edges move, so its depth changes by that edge's shift.", "At a charge of +1, it has 4 Te at 2.82 Å, where In had 4 Te at 2.81 Å. At a charge of 0, with one unpaired electron and 72% of the atoms' spin on one Sn and four Te, it has 4 Te at 2.90 Å, where In had 4 Te at 2.81 Å. At a charge of −1, it has 4 Te at 3.01 Å, where In had 4 Te at 2.81 Å.", "These energies put the crystal 3 meV per atom above its competing phases of other formulas, which is within the functional's error, so it is taken as level with them, which narrows the chemical potentials' range or fixes them.", "At a charge of 0 the defect can capture a hole from the valence-band top, which frees 0.65 eV. The atoms then move, by 2.6 amu^½ Å in mass-weighted distance, and give 0.15 eV to phonons, so the emission peaks at 0.50 eV. Of that relaxation, 0.02 eV is the correction for the cell's size, mostly for the ions' polarisation beyond it. The motion and its forces are only those within the cell. By the forces that set off that motion, the phonons' mean energy is 21 meV, and so the Huang–Rhys factor is 7.4. That makes the band 0.13 eV wide at half its height in the cold, and 0.21 eV at 300 K. The two states' parabolas cross 0.40 eV up, which is the classical barrier to capture without light. Any error in HSE06's gap passes into these energies. Stiff modes rule the phonons' mean energy, so the Huang–Rhys factor is a lower bound. In our tests in GaN, this method's emission peaks were 0.15 to 0.9 eV too low.", "Not every starting structure settled in the search for a distortion that traps an electron at a charge of +1, so a lower state at a charge of 0 may have been missed.", "These further numbers aren't settled. At a charge of 0 the search for a trapped electron found one that is bound by 0.37 eV, but its level reached the gap's other edge, where this method can't follow it. The distortion that traps the electron costs 0.25 eV, so that its light would peak at 0.58 eV."], "on_the_method": {"known_error": "Twenty donors' levels were 0.15 eV from measured ones on average, but the seven deeper than 0.1 eV were 0.4 off and the worst 1.4; formation energies were 0.5 eV off for Schottky and Frenkel pairs, nearly all in halides, and a like calculation of neutral oxygen vacancies was 0.8 eV off."}}, "run_times": {"this_property": ["Our DFT code, r²SCAN single point, 2 runs (8 atoms): 9 s (75 k-points) and 13 s (200 k-points) on 4 vCPUs (AMD EPYC).", "Our DFT code, r²SCAN single point with band energies, 3 runs (8 atoms): from 9 s (5×5×5 k-mesh, bands at 7 k-points) to 28 s (5×5×5 k-mesh, bands at 70 k-points) on 4 vCPUs, summing to 46 s.", "Our DFT code, HSE06 single point with band energies (8 atoms, 75 k-points, bands at 2 k-points): 67 s on 16 vCPUs (AMD EPYC).", "Our DFT code, r²SCAN DFPT Γ-point phonons, permittivity and Born charges with their ground state (8 atoms, 200 k-points, further k-points of its own for the field's response): 75 s on 16 vCPUs (AMD EPYC).", "pydefect, finite-size charge corrections, 14 runs: 2 to 4 s each on 4 vCPUs (AMD EPYC), summing to 36 s.", "Its runs, timed or not, include those on the perfect crystal, and any on an element, but not those behind its hull of competing phases."]}}